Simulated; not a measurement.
{"formula": "CaO2", "space_group": "Pna2_1", "property": "piezoelectric response", "method": {"name": "r²SCAN, from the Berry phases and stresses of strained cells, the Born charges and the vibrations at Γ, at 0 K", "program": "dft", "known_error": "In our tests of r²SCAN on three crystals like wurtzite, d₃₃ was 2 to 20% from the measured one, and a soft crystal's coefficients, or those whose electrons' and atoms' parts largely cancel, can be much further off."}, "notes": ["The coefficients are the independent ones of one domain, in Voigt's notation, with x along a and y in the plane of a and b. e is for a held strain, and d for a free crystal. Both change sign in the inverted crystal.", "The remaining notes are on the crystal's structure and ground state.", "The gap in r²SCAN is typically 20 to 30% too narrow, by our tests."], "structure": {"cell": {"a": 7.035, "b": 3.581, "c": 5.908}, "sites": [["Ca", "4a", 0.1264, 0.1534, 0], ["O", "4a", 0.081, 0.3492, 0.3933], ["O", "4a", 0.1653, 0.1592, 0.5946]], "relaxed_in": "r²SCAN", "starting_structure": "a calculated one from the Open Quantum Materials Database"}, "values": {"largest_longitudinal_e_C_per_m2": 0.29, "largest_longitudinal_d_pC_per_N": 2.5, "largest_shear_d_pC_per_N": 2.6, "size_of_hydrostatic_d_pC_per_N": 1.2, "largest_longitudinal_g_mV_m_per_N": 29.7, "largest_thickness_coupling_k2_percent": 0.7, "largest_shear_thickness_coupling_k2_percent": 0.4, "largest_clamped_film_e31f_C_per_m2": 0.11, "largest_harvesting_figure_GPa": 0.14, "e_C_per_m2": {"e15": -0.02, "e24": -0.12, "e31": -0.04, "e32": -0.03, "e33": -0.29}, "d_pC_per_N": {"d15": -0.4, "d24": -2.6, "d31": 0.6, "d32": 0.7, "d33": -2.5}, "elastic_constants_GPa": {"C11": 165, "C12": 66.1, "C13": 74.5, "C22": 166, "C23": 71.7, "C33": 155, "C44": 45.2, "C55": 50.4, "C66": 71.4}}, "ground_state": {"method": "r²SCAN", "program": "dft", "energy_above_hull_meV_per_atom": 0, "magnetic_order": "none"}, "notes_on_the_results": {"notes": ["The longitudinal e is largest in size along c, at −0.29 C/m². Of that, +0.07 comes from the electrons with the atoms held, and −0.36 from the atoms' shifts, to which the vibration at 231 cm⁻¹ (69% O and 31% Ca, by kinetic energy) gives −0.35.", "A plate's most nearly longitudinal thickness vibration has a coupling k² of up to 0.7%, with the plate's normal along c. Along it, the static permittivity with the cell held is 9.4, and the stiffness against stretching is 155 GPa. A shear thickness vibration's k² is up to 0.4%, with the normal along b. Its motion is along (x, y, z) = (0.00, 0.00, 1.00), with an e of 0.12 C/m² in size and a stiffness at zero field of 45.2 GPa. The static permittivity along that normal is 8.3.", "In a film that its substrate holds in the plane, the transverse coefficient e₃₁,f, which is the charge on its faces for a stretch in the plane, is up to 0.11 C/m² in size, with the film's normal along c. With that normal, e₃₁,f is +0.11 C/m² for a stretch along (x, y, z) = (0.00, 1.00, 0.00), against +0.10 for one across that. Of the +0.11, −0.06 comes from the electrons with the atoms held, and +0.17 from the atoms' shifts, to which the vibration at 231 cm⁻¹ (69% O and 31% Ca, by kinetic energy) gives +0.12. The harvesting figure e₃₁,f²/ε is up to 0.14 GPa, with the normal along c, where the film's relative permittivity is 9.5.", "In size, the largest longitudinal d is 2.5 pC/N, along c. The largest voltage coefficient g of a plate with electrodes on its faces, which is d over the free crystal's permittivity, both along its normal, is 29.7 mV m/N, along c. The largest shear coefficient of any cut is 2.6 pC/N in size, with the field along b, and the shear in a plane that contains the field. The hydrostatic coefficient, which is the polarisation that an equal pressure on all sides gives, is 1.2 pC/N in size. For a field along the polar axis, in whichever sense gives the larger result, the least of the three principal strain coefficients is −0.7 pC/N. That is no further from zero than its error of 0.8 pC/N, so its sign isn't settled."]}, "run_times": {"this_property": ["r²SCAN DFPT Γ-point phonons, permittivity and Born charges with their ground state (12 atoms, 60 k-points, further k-points of its own for the field's response): 19 s on 16 vCPUs (AMD EPYC).", "r²SCAN single point with Berry-phase polarisation, 7 runs (12 atoms, 140 k-points): 7 to 10 s each on 4 vCPUs (AMD EPYC), summing to 59 s.", "Together these used 9.0 vCPU-minutes."]}}